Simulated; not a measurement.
{"material": "amorphous Si₅₃Zr₂₁La₁₄P₁₂ oxide", "family": "silicate glasses and oxynitrides", "design": {"base": "Si", "second": "Zr", "second_percent": 21, "third": "P", "third_percent": 12, "fourth": "La", "fourth_percent": 14, "nitrogen": 0}, "nominal_atomic_percent": {"La": 4.68, "O": 66.56, "P": 4.01, "Si": 17.73, "Zr": 7.02}, "method": "One cell of this glass, which learned potentials quenched from the melt and DFT then relaxed. One cell's values scatter about the glass's. Springs kept the hot anions from pairing. So fast a quench leaves more disorder than a real glass has, and the composition may really crystallise or unmix. VASP then calculated the cells in r²SCAN+rVV10 at one k-point, without spin. A learned potential proposes how the ions follow a strain or a field, and directions in which it slides are pinned. That can leave one cell's modulus a fifth too high. The moduli are Voigt's averages, an upper bound. Neighbours are counted within 1.32 times the cation's usual distance to its three nearest anions, and their means are over the cations. The mean bond length averages each kind of bond's median. The formation energy is from the elements' crystals and molecules, with no correction. The electrons' responses are plain r²SCAN's. The spectrum is of independent electrons on a finer mesh, with the empty bands raised by HSE06's shift. Tauc's line is fitted where α is 30,000 to 200,000 per cm, and no gap is given where it ends well below the cells' lowest transitions. The index is at 633 nm, from ε∞ in a finite field, with that spectrum's dispersion.", "check_against_measurements": {"summary": "Against measurements on dense films and bulk glasses of oxides and oxynitrides, this method's mean error, and its root-mean-square error in a change, were: density 1% low and 5% (45 cases); Young's modulus 18% low and 21% (29 cases); index 1% high and 3% (34 cases); dielectric constant κ 3% low and 37% (76 cases); Tauc gap 13% low and 23% (31 cases, and 1 with no value). Over amorphous materials of all sorts, they were 1% high and 2% for 50 bond lengths, and 1% high and 13% for 53 coordination numbers. No formation energy or thermal conductivity was compared.", "properties": {"density": {"bar": "met", "least_change_taken_as_resolved": "12%"}, "Young's modulus": {"bar": "missed, with an error in a change of 21% (23% among films), against a bar of 11% and 64% for predicting no change", "least_change_taken_as_resolved": "26%"}, "refractive index": {"bar": "missed, with an error in a change of 4.1% among films, against a bar of 3.5% and 19% for predicting no change", "least_change_taken_as_resolved": "7%"}, "dielectric constant κ": {"bar": "missed, with an error in a change of 37% (45% among films), against a bar of 15% and 90% for predicting no change", "least_change_taken_as_resolved": "57%"}, "Tauc gap": {"bar": "missed, with an error in a change of 23%, against a bar of 9% and 39% for predicting no change", "least_change_taken_as_resolved": "26%"}, "mean bond length": {"bar": "missed, with an error in a change of 2.7% among films, against a bar of 2% and 22% for predicting no change", "least_change_taken_as_resolved": "4%"}, "mean coordination number": {"bar": "missed, with an error in a change of 13% (15% among films), against a bar of 10% and 69% for predicting no change", "least_change_taken_as_resolved": "17%"}}}, "atoms_in_the_cell": {"La": 4, "O": 64, "P": 4, "Si": 17, "Zr": 7}, "density_g_per_cm3": 3.707, "youngs_modulus_gpa": 81.417, "mean_coordination": 4.906, "mean_bond_length_angstrom": 1.924, "formation_energy_ev_per_atom": -3.134, "static_dielectric_constant": 10.284, "refractive_index": 1.742, "tauc_gap_ev": 5.969, "bulk_modulus_gpa": 51.005, "shear_modulus_gpa": 32.99, "electronic_dielectric_constant": 2.979, "hse06_gap_between_levels_at_gamma_ev": 5.628, "failures": [], "structure_from_the_learned_potential": {"cubic_cell_side_angstrom": 10.864, "positions_angstrom": {"La": [[8.022, 7.293, 10.701], [10.009, 9.219, 4.255], [7.033, 3.658, 9.573], [10.717, 1.858, 2.064]], "O": [[4.349, 0.239, 1.278], [10.234, 8.175, 0.553], [7.247, 2.138, 4.288], [8.249, 8.019, 3.546], [10.127, 6.138, 9.553], [2.49, 9.181, 6.91], [7.472, 1.429, 9.921], [0.979, 6.938, 2.381], [7.313, 4.793, 2.843], [6.157, 9.971, 10.314], [1.183, 4.492, 1.226], [4.178, 8.739, 9.323], [9.462, 3.709, 8.796], [2.25, 7.128, 10.686], [10.066, 10.377, 2.246], [8.469, 8.073, 8.372], [1.608, 4.517, 9.643], [7.774, 1.082, 6.549], [4.698, 7.476, 0.656], [5.011, 3.484, 8.294], [1.378, 8.204, 4.569], [2.812, 1.026, 5.819], [4.268, 8.126, 5.054], [2.716, 9.466, 0.607], [6.872, 0.615, 1.523], [5.279, 1.933, 5.981], [5.503, 6.146, 4.132], [8.493, 9.936, 0.161], [2.88, 6.052, 4.16], [1.322, 9.084, 9.15], [0.337, 5.763, 4.657], [5.842, 9.317, 2.684], [6.954, 7.402, 6.206], [6.31, 9.918, 7.756], [0.919, 10.79, 4.782], [5.152, 3.553, 3.873], [9.648, 3.93, 3.242], [8.852, 3.183, 5.809], [1.024, 2.584, 4.2], [4.374, 0.45, 8.734], [4.725, 5.097, 1.856], [2.497, 3.287, 7.648], [0.63, 2.581, 10.661], [7.012, 6.076, 8.722], [6.618, 5.565, 0.307], [10.0, 10.302, 8.542], [0.254, 4.64, 7.233], [1.908, 0.761, 1.735], [6.586, 10.056, 5.127], [3.134, 3.058, 0.255], [0.011, 8.232, 7.111], [5.113, 0.914, 3.553], [9.241, 5.716, 1.444], [2.147, 6.742, 7.972], [8.962, 5.862, 7.077], [0.133, 10.731, 10.821], [1.321, 0.926, 8.669], [4.303, 5.438, 9.97], [4.186, 5.71, 6.47], [8.54, 3.304, 1.134], [0.362, 2.126, 6.485], [3.088, 9.865, 3.026], [8.736, 9.616, 6.423], [9.386, 1.001, 4.544]], "P": [[8.692, 4.448, 2.123], [2.952, 10.566, 1.685], [1.787, 3.618, 0.088], [8.38, 1.828, 5.297]], "Si": [[9.917, 5.195, 8.231], [9.586, 9.025, 7.68], [5.693, 4.854, 3.116], [1.293, 1.403, 5.349], [7.687, 6.814, 7.476], [5.621, 2.127, 4.456], [4.131, 6.499, 5.088], [9.998, 9.75, 0.776], [5.207, 9.983, 8.996], [7.272, 0.181, 10.863], [1.57, 8.205, 7.782], [3.46, 8.197, 10.71], [0.591, 10.522, 9.28], [1.414, 6.702, 3.903], [5.032, 5.873, 0.458], [7.244, 10.365, 6.524], [5.609, 10.847, 2.322]], "Zr": [[4.019, 1.95, 7.497], [6.488, 8.216, 4.283], [0.562, 6.396, 0.51], [0.614, 2.843, 8.462], [10.681, 3.965, 5.234], [3.388, 5.085, 8.243], [2.749, 9.682, 5.049]]}}, "structure_relaxed_by_dft": {"cubic_cell_side_angstrom": 10.81, "positions_angstrom": {"La": [[7.954, 7.312, 10.652], [9.99, 9.157, 4.251], [6.945, 3.639, 9.531], [10.676, 1.85, 2.084]], "O": [[4.351, 0.25, 1.245], [10.2, 8.115, 0.544], [7.179, 2.106, 4.286], [8.228, 7.955, 3.554], [10.049, 6.132, 9.496], [2.496, 9.161, 6.845], [7.398, 1.401, 9.827], [1.005, 6.865, 2.346], [7.267, 4.727, 2.836], [6.163, 9.851, 10.28], [1.19, 4.388, 1.271], [4.186, 8.626, 9.257], [9.382, 3.705, 8.747], [2.221, 7.074, 10.61], [10.044, 10.314, 2.239], [8.428, 8.07, 8.333], [1.549, 4.535, 9.643], [7.758, 1.091, 6.524], [4.639, 7.434, 0.715], [4.94, 3.439, 8.266], [1.413, 8.187, 4.524], [2.789, 1.042, 5.805], [4.252, 8.085, 5.022], [2.711, 9.452, 0.535], [6.861, 0.634, 1.513], [5.239, 1.844, 6.025], [5.479, 6.108, 4.108], [8.496, 9.911, 0.145], [2.857, 5.988, 4.181], [1.34, 9.022, 9.079], [0.291, 5.807, 4.651], [5.841, 9.265, 2.638], [6.878, 7.408, 6.188], [6.265, 9.878, 7.716], [0.945, 10.761, 4.692], [5.09, 3.524, 3.933], [9.604, 3.922, 3.236], [8.784, 3.212, 5.776], [1.044, 2.625, 4.194], [4.34, 0.424, 8.789], [4.682, 5.012, 1.861], [2.442, 3.295, 7.608], [0.612, 2.538, 10.588], [6.951, 6.075, 8.694], [6.588, 5.566, 0.351], [10.002, 10.302, 8.46], [0.24, 4.628, 7.199], [1.928, 0.773, 1.727], [6.52, 10.03, 5.086], [3.117, 3.006, 0.167], [0.01, 8.213, 7.03], [5.05, 0.894, 3.547], [9.185, 5.683, 1.439], [2.12, 6.693, 7.875], [8.892, 5.861, 7.026], [0.189, 10.669, 10.755], [1.413, 0.933, 8.601], [4.284, 5.411, 9.942], [4.22, 5.674, 6.465], [8.513, 3.264, 1.137], [0.315, 2.091, 6.458], [3.095, 9.764, 2.953], [8.681, 9.581, 6.368], [9.355, 1.045, 4.505]], "P": [[8.645, 4.417, 2.115], [2.956, 10.514, 1.642], [1.768, 3.569, 0.086], [8.337, 1.845, 5.271]], "Si": [[9.84, 5.19, 8.179], [9.545, 9.017, 7.628], [5.652, 4.791, 3.127], [1.274, 1.415, 5.315], [7.625, 6.815, 7.446], [5.555, 2.083, 4.495], [4.122, 6.457, 5.08], [9.997, 9.693, 0.763], [5.189, 9.9, 8.973], [7.248, 0.169, 10.801], [1.568, 8.166, 7.696], [3.43, 8.135, 10.645], [0.655, 10.482, 9.213], [1.416, 6.678, 3.88], [4.996, 5.841, 0.493], [7.191, 10.332, 6.481], [5.596, 10.803, 2.307]], "Zr": [[3.924, 1.889, 7.522], [6.456, 8.175, 4.252], [0.549, 6.298, 0.486], [0.569, 2.825, 8.409], [10.612, 3.99, 5.195], [3.364, 5.061, 8.21], [2.793, 9.671, 4.991]]}}, "run_times": ["melt and quench on the learned potential PET-MAD-S 1.6 (with VASP's single points, to correct its pressure), 6 runs (96 to 104 atoms): 6,721 to 7,790 s each on 4 vCPUs (AMD EPYC).", "r²SCAN+rVV10 relaxation in VASP, 6 runs (96 to 104 atoms): 490 to 1,505 s each on 16 vCPUs (AMD EPYC).", "r²SCAN response to a field in VASP, 4 runs (96 to 104 atoms): 2,109 to 3,065 s each on 16 vCPUs (AMD EPYC).", "r²SCAN+rVV10 force constants in VASP, 4 runs (96 to 104 atoms): 562 to 1,322 s each on 16 vCPUs (AMD EPYC).", "r²SCAN+rVV10 elastic constants in VASP, 6 runs (96 to 104 atoms): 1,352 to 2,151 s each on 16 vCPUs (AMD EPYC).", "HSE06 levels in VASP, 4 runs (96 to 104 atoms): 199 to 339 s each on 16 vCPUs (AMD EPYC, Intel Xeon).", "r²SCAN optical spectrum in VASP, 4 runs (96 to 104 atoms): 522 to 1,302 s each on 16 vCPUs (AMD EPYC, Intel Xeon).", "r²SCAN response to a field in VASP (again, by damped steps, as the Born charges had missed their sum rule) (99 atoms): 3,858 s on 16 vCPUs (AMD EPYC)."]}